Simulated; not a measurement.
{"formula": "Cs2LaCeS4", "space_group": "P-3m1", "property": "effective masses", "method": {"name": "r²SCAN+rVV10 without spin–orbit coupling or phonons, as the bare bands' conductivity masses, averaged over each edge's carriers at 300 K", "program": "The DFT code and BoltzTraP2 26.3.1", "known_error": "We have no test on magnets or on bands as narrow as its holes', whose masses depend strongly on the functional, and whose real carriers often hop as small polarons."}, "notes": ["A carrier's mass is the harmonic mean over directions.", "The distance to the next band is the least at one k-point, among the states within 0.1 eV of the edge.", "A density-of-states mass is that of one band with both spins which would hold as many carriers.", "The moments are held in their order, which a real crystal may have lost at 300 K. Another order, even of nearly the same energy, can halve or double a heavy mass.", "Values are capped at 50 mₑ. A heavier mass is only rough, and the interpolation's noise can make it far too light.", "The remaining notes are on the crystal's structure and ground state.", "r²SCAN leaves the 4f electron of trivalent Ce at the Fermi level, which can make an insulator a metal. A partly filled 4f shell has several states in r²SCAN, and a calculation can end in one that is up to 0.1 eV per atom above the lowest.", "Beside the open 4f shell of trivalent Ce, Eu or Yb, the gap in r²SCAN+rVV10 usually opens at the 4f levels, and was 4 to 8 times too narrow in our tests on five oxides.", "r²SCAN+rVV10 can choose the wrong magnetic order, or give one to a crystal that really has none."], "caution": "Some of these results are doubtful; see the notes after them.", "structure": {"cell": {"a": 4.281, "c": 16.034}, "sites": [["Cs", "2d", "1/3", "2/3", 0.2512], ["La", "1a", 0, 0, 0], ["Ce", "1b", 0, 0, 0.5], ["S", "2d", "1/3", "2/3", 0.5932], ["S", "2d", "1/3", "2/3", 0.9043]], "relaxed_in": "r²SCAN+rVV10", "starting_structure": "a calculated one from the Open Quantum Materials Database"}, "values": {"electron_mass_mₑ": 0.77, "electron_masses_by_direction_mₑ": {"in the ab plane": 0.81, "along c": 0.72}, "electron_density_of_states_mass_mₑ": 1.0, "effective_density_of_conduction_states_at_300_K_per_cm3": 2.7e+19, "conduction_bottom_at": "M", "distance_to_the_next_conduction_band_of_its_spin_eV": 0.12, "distance_to_the_conduction_bottom_of_the_other_spin_eV": 0.06, "hole_mass_mₑ": 40, "hole_masses_by_direction_mₑ": {"in the ab plane": 27, "along c": "over 50"}, "hole_density_of_states_mass_mₑ": 13, "effective_density_of_valence_states_at_300_K_per_cm3": 1.2e+21, "valence_top_at": "K", "distance_to_the_next_valence_band_of_its_spin_eV": 2.06, "distance_to_the_valence_top_of_the_other_spin_eV": 2.08}, "ground_state": {"method": "r²SCAN+rVV10", "program": "dft", "energy_above_hull_meV_per_atom": 1, "magnetic_order": "ferromagnetic", "kind_of_order_is_decided_in_this_method": false}, "notes_on_the_results": {"notes": ["Holes, whose edge lies at K: 26.7 mₑ in the ab plane and over 100000 along c, with a harmonic mean of 40.0. Their density-of-states mass, that of one band with both spins which would hold as many carriers as all their valleys do, is 13.4 mₑ. At the edge's own wavevector, the next band of its spin lies 2.28 eV lower. Among the states within 0.1 eV of the edge, that vertical distance falls to about 2.06 eV. The other spin's edge lies about 2.08 eV lower.", "The gap of these bands, 0.74 eV, is well under HSE06's, 2.92, so their edges may be other states than the real ones, or have other shapes.", "The conduction band may be cerium's 4f, which r²SCAN misplaces.", "The remaining notes are on the crystal's structure and ground state.", "The magnetic order is undecided, since the lowest states are too close to rank with confidence."]}, "run_times": {"this_property": ["r²SCAN+rVV10 single point with band energies, 5 runs (8 atoms, 288 k-points, spin-polarised): from 37 s (bands at 27 k-points) to 68 s (bands at 320 k-points) on 16 vCPUs (AMD EPYC), summing to 4.2 min.", "BoltzTraP2, band interpolation and Boltzmann transport (8 atoms, 8 bands, 289 irreducible k-points): 4 s on 4 vCPUs (Intel Xeon).", "Together these used 68 vCPU-minutes."]}}